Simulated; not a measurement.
{"formula": "CaNiSn2", "space_group": "Cmcm", "property": "optical response and colour of a metal", "method": {"name": "r²SCAN", "program": "dft", "known_error": "In our tests on 21 metals, its reflectance near 633 nm missed the measured one by 4 percentage points in the median, but by 19 to 28 in copper, TiN and AuAl₂, and in an earlier test by 38 in VN."}, "notes": ["The spectrum is that of independent particles, without local fields or spin–orbit coupling. The free electrons' damping isn't calculated, but taken as 0.1 eV. The transitions between bands are smeared by 0.1 eV, and their lifetimes, which would smooth peaks and dips, are left out.", "A reflectance is a flat surface's at normal incidence, and the colour is that of its mirror reflection in daylight. They and ε are means over polarisations. The film is free-standing and has that mean ε, and the sunlight is AM1.5G. The sphere is far smaller than the wavelength, and a value for a range is a mean over photon energy.", "The lowest plasmon is taken as the first energy at which ε₁ rises through zero with an ε₂ under 2, or under 5 if that zero is sharp. The strongest peak of energy loss can lie far higher. Over 8 eV ε₁ often grazes zero, so the plasmon can be many eV wide, and another zero could have counted. Its energy hasn't been tested against measurement."], "structure": {"cell": {"a": 4.209, "b": 11.281, "c": 7.31}, "sites": [["Ca", "4c", 0, 0.0598, 0.25], ["Ni", "4c", 0, 0.7902, 0.25], ["Sn", "8f", 0, 0.3492, 0.0467]], "relaxed_in": "r²SCAN", "starting_structure": "a guess, made by putting other elements into another crystal's structure, and relaxing or resizing it with learned potentials"}, "values": {"unscreened_plasma_energy_of_free_electrons_eV": 4.54, "least_unscreened_plasma_energy_over_polarisations_eV": 4.36, "polarisation_of_plasmon_and_onset": "along c", "lowest_plasmon_eV": 13.52, "interband_onset_eV": null, "reflectance_percent": {"450 nm": 51, "550 nm": 49, "633 nm": 52, "650 nm": 52}, "permittivity_at_633_nm": {"ε1": 1.2, "ε2": 19}, "interband_ε2": {"0.5 eV": 31, "0.75 eV": 27, "1 eV": 20, "1.25 eV": 19, "1.5 eV": 18, "2 eV": 18, "3 eV": 15, "5 eV": 8.1}, "colour_CIELAB": {"L*": 76, "a*": 3, "b*": -2, "C*": 3}, "sunlight_absorbed_by_an_opaque_piece_percent": 45, "daylight_through_a_10_nm_film_percent": 27, "width_of_hyperbolic_range_eV": 0.0, "absorption_of_a_small_sphere_in_water_um2_per_um3": {"400 to 700 nm": 15, "700 to 1350 nm": 6.9}, "mean_interband_ε2_from_800_to_2500_nm": 22}, "ground_state": {"method": "r²SCAN", "program": "dft", "energy_above_hull_meV_per_atom": 7, "magnetic_order": "none"}, "notes_on_the_results": {"notes": ["The free electrons' plasma energy is 4.54 eV (4.4 along a, 4.4 along b and 4.9 along c). The plasmon is given for light polarised along c, where the crystal conducts best. That polarisation's ε₁ first rises through zero at 1.32 eV, but with an ε₂ of 18 that is too damped to count as a plasmon. The lowest zero that is sharp, or has little loss, is the plasmon at 13.52 eV.", "For light polarised along c, the ε₂ of the transitions between bands is already over 1 at 0.3 eV, the lowest energy that is looked at, so no onset is given. A clear window, in which it stays under 1 just above the plasmon, is looked for only where the plasmon lies under 5 eV.", "At 633 nm, by axis, ε is 5.7 + 16i along a, −4.7 + 21i along b and 2.6 + 19i along c. Depending on the polarisation, it reflects 45% along a, 59% along b and 51% along c, a contrast of 14 points.", "The absorption of a small sphere of it in water has no strong, clear peak between 0.5 and 5 eV, but rises to 68 μm² per μm³ by 5 eV. The sphere's plasmon needs ε₁ near −3.5 and a small ε₂.", "From 1.81 eV to 2.83 eV, ε₁ is negative for one polarisation and positive for another, and that is the widest of several such stretches. But to count as hyperbolic it has to be larger in size than ε₂ in both, and no such range is 0.05 eV wide. Within that stretch it comes nearest at 2.08 eV, where ε is 6.5 + 16i along a, −5.0 + 16i along b and 2.2 + 19i along c."]}, "run_times": {"this_property": ["r²SCAN single point with independent-particle optics (8 atoms, 320 k-points, 70 empty bands): 42 min on 4 vCPUs (AMD EPYC)."]}}